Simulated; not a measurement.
{"layers_of": "CH3C", "formula": "C2H3", "series": "Only the coverage changes.", "face": "Rh(111)", "about": "Part of a network of reactions for the thermal atomic layer deposition of Rh on itself. The slab was cut from the crystal at rev-vdW-DF2's lattice (a = 3.811 Å), and is 6.6 Å thick, with its lowest 50% of atoms held. In rev-vdW-DF2's tests of this slab with Cl, CO and an adatom, a finer k-mesh than the energies' moved an energy of adsorption by up to 0.01 eV (0.6%), a wider cell (where the site was the same) by 0.04 eV (2.1%), and more held layers by 0.06 eV (3.0%), where the percentages are of those energies' mean size. The clean slab has no moment in rev-vdW-DF2, but r²SCAN+rVV10 has a magnetic state that is 3 meV an atom lower, which isn't used.", "method": "Plane-wave PAW DFT in our DFT code. rev-vdW-DF2 made the structures and vibrations, from starts that learned potentials proposed, and r²SCAN+rVV10, optB88-vdW and RPBE are single points on those structures. optB88-vdW is close kin to rev-vdW-DF2, so their agreement shows little. RPBE has no dispersion, so it binds large fragments too weakly, to the slab and to each other. A star marks what is adsorbed. Energies are electronic, with no zero-point energy unless they say so. PET-MAD ran with D3 dispersion. The slab is Rh64, with its lowest 32 atoms held, in a cell of 1.01 nm² by 22.5 Å, with a dipole correction. Its k-mesh is 2×2 shifted for structures and 3×3 shifted for energies, which are extrapolated from a Gaussian smearing of 0.2 eV. Each energy had a search for lower electronic states. rev-vdW-DF2's also tested for a magnet, and the other methods have spin only where it found one. Each layer is the lowest that was found with every copy whole and touching the slab, and with no atom of the slab over about 1.8 Å from its site. It has to repeat with the cell, so an order that doesn't fit is missed. Copies may not come within bonding distance, of about 1.25 single bonds, except by metal, Si or B atoms, or as bare P. Nothing here tests a layer against breaking up, or against a compound of the film.", "known_errors": ["Against 9 binding energies of H, O and small molecules on Ru, Rh and Ir, derived from measurements, the mean absolute error was 0.33 eV (29% of the mean size) in rev-vdW-DF2, 0.49 (43%) in r²SCAN+rVV10, 0.33 (29%) in optB88-vdW and 0.29 (25%) in RPBE. In rev-vdW-DF2, all of them were too strong. RPBE's error is mostly that of NH₃ and two alkanes, which it binds too weakly or not at all. In rev-vdW-DF2, 7 differences between them of over 0.2 eV (0.61 on average) were 25% off, and 100% had the right sign. So rev-vdW-DF2 missed our pass mark (0.2 eV and 25%, with differences under 50% off and 85% right in sign). Trends between faces are barely tested. No measured case had a halogen, a precursor or a large ligand, or was on Mo or a compound.", "Against the 7 densest layers seen in vacuum on Ru and Rh, the mean absolute error was 0.10 of a layer (17% of the mean size) in rev-vdW-DF2, 0.14 (23%) in r²SCAN+rVV10, 0.10 (17%) in optB88-vdW and 0.08 (14%) in RPBE. Ours end where one more molecule binds by under 30 kT, partly at assumed temperatures, and Cl's and Br's were 56% and 31% too dense in rev-vdW-DF2, though slow sticking may limit the measured ones. Against 2 measured falls of binding with coverage on Ru, the mean absolute error was 0.18 eV (41% of the mean size) in rev-vdW-DF2, 0.15 (34%) in r²SCAN+rVV10, 0.18 (40%) in optB88-vdW and 0.07 (16%) in RPBE. So rev-vdW-DF2 met our pass mark (20% in the layers, and 0.2 eV and 50% in the falls). No measured case was of a large ligand, or on Mo or a compound.", "For 42 random fragments and faces, a search twice as long from another seed differed by 0.010 eV a copy on average over 216 counts (4% of their mean change with coverage), and 0.24 at worst, where no atom of the slab had moved by over 0.8 Å. Where one had, it was 0.037 eV a copy on average over 69 counts (11% of their mean change with coverage), and 0.23 at worst.", "In 54 random cases with no spin in the narrower cells, VASP's r²SCAN+rVV10 gave the changes in a copy's mean energy with coverage within 0.011 eV of this program's on average (2.4% of their mean size), and 0.05 eV at worst."], "search": "At each count the learned potential PET-MAD began 64 to 96 relaxations, of ordered and random arrangements and of changes to the lowest. Another learned potential also ranked the lowest, with short anneals. DFT relaxed up to 4 of each count, and a lower one may exist.", "reaction": "2 CH4(g) → CH3C* + 2.5 H2(g)", "how_to_read": "A further copy's energy is the mean for those added since the row before. Structures have z from the clean slab's highest atom, and leave out H. Distances between copies leave out H. Only the last listed copy vibrates, with everything else still, and it needn't be a typical one.", "clean_face_in_rev-vdW-DF2": {"sides_Å": [[10.78, 0.0], [-5.39, 9.34]], "repeats_of_its_smallest_cell": 16, "work_function_eV": 5.43, "highest_atoms_Å": "Rh -0.01 0.00 -2.17; Rh -1.35 2.34 -2.17; Rh -2.70 4.67 -2.17; Rh -4.05 7.00 -2.17; Rh 2.69 0.00 -2.17; Rh 1.34 2.34 -2.17; Rh -0.01 4.67 -2.17; Rh -1.35 7.01 -2.17; Rh 5.38 0.00 -2.17; Rh 4.04 2.34 -2.17; Rh 2.69 4.67 -2.17; Rh 1.34 7.01 -2.17; Rh 8.08 0.00 -2.17; Rh 6.73 2.34 -2.17; Rh 5.38 4.67 -2.17; Rh 4.04 7.01 -2.17; Rh -0.01 1.56 0.00; Rh -1.35 3.89 0.00; Rh -2.70 6.23 0.00; Rh -4.05 8.56 0.00; Rh 2.69 1.56 0.00; Rh 1.34 3.89 0.00; Rh -0.01 6.23 0.00; Rh -1.36 8.56 0.00; Rh 5.38 1.56 0.00; Rh 4.04 3.89 0.00; Rh 2.69 6.23 0.00; Rh 1.34 8.56 0.00; Rh 8.08 1.56 0.00; Rh 6.73 3.89 0.00; Rh 5.38 6.23 0.00; Rh 4.03 8.56 0.00"}, "layers": [{"copies": 1, "per_nm²": 1.0, "each_further_copy_eV": {"rev-vdW-DF2": 0.84, "r²SCAN+rVV10": 0.91, "optB88-vdW": 0.89, "RPBE": 1.55, "range": "0.71 eV, 68% of their mean size (0.07 eV without RPBE)", "signs": "agree"}, "in_rev-vdW-DF2": {"copies_by_their_bonds": {"C to 3 Rh": 1}, "bonds_to_the_slab_Å": {"C–Rh": "1.98 to 1.99"}, "mean_bader_charge_e": -0.18, "work_function_eV": 4.99, "largest_move_of_a_slab_atom_Å": 0.1, "the_last_copy's_wavenumbers_cm-1": "102 137 141 389 421 424 942 942 1081 1319 1391 1391 2911 2983 2984", "structure_Å": "C 2.69 4.67 1.26; C 2.69 4.67 2.75"}}, {"copies": 4, "per_nm²": 4.0, "each_further_copy_eV": {"rev-vdW-DF2": 0.91, "r²SCAN+rVV10": 0.99, "optB88-vdW": 0.95, "RPBE": 1.63, "range": "0.72 eV, 64% of their mean size (0.08 eV without RPBE)", "signs": "agree"}, "mean_of_all_copies_eV": {"rev-vdW-DF2": 0.89, "r²SCAN+rVV10": 0.97, "optB88-vdW": 0.93, "RPBE": 1.61}, "in_rev-vdW-DF2": {"copies_by_their_bonds": {"C to 3 Rh": 4}, "bonds_to_the_slab_Å": {"C–Rh": "1.98 to 1.99"}, "to_the_nearest_other_copy_Å": "4.67", "mean_bader_charge_e": -0.22, "work_function_eV": 4.1, "largest_move_of_a_slab_atom_Å": 0.1, "the_last_copy's_wavenumbers_cm-1": "127 142 147 392 417 422 944 945 1088 1312 1393 1396 2904 2969 2974", "structure_Å": "C 1.34 2.33 1.29; C 1.34 2.34 2.78; C 1.34 7.00 1.29; C 1.34 7.01 2.78; C 6.73 2.33 1.29; C 6.73 2.34 2.78; C 6.73 7.00 1.29; C 6.73 7.01 2.78"}}, {"copies": 5, "per_nm²": 5.0, "each_further_copy_eV": {"rev-vdW-DF2": 0.98, "r²SCAN+rVV10": 1.09, "optB88-vdW": 0.99, "RPBE": 1.79, "range": "0.81 eV, 67% of their mean size (0.11 eV without RPBE)", "signs": "agree"}, "mean_of_all_copies_eV": {"rev-vdW-DF2": 0.91, "r²SCAN+rVV10": 0.99, "optB88-vdW": 0.94, "RPBE": 1.65}, "in_rev-vdW-DF2": {"copies_by_their_bonds": {"C to 3 Rh": 5}, "bonds_to_the_slab_Å": {"C–Rh": "1.97 to 2.01"}, "to_the_nearest_other_copy_Å": "3.23 to 4.12", "mean_bader_charge_e": -0.22, "work_function_eV": 3.92, "largest_move_of_a_slab_atom_Å": 0.18, "the_last_copy's_wavenumbers_cm-1": "148 150 153 404 408 413 946 948 1107 1310 1398 1398 2905 2966 2968", "structure_Å": "C 1.27 2.37 1.35; C 1.15 2.46 2.84; C 1.33 7.00 1.29; C 1.31 6.97 2.79; C 4.07 0.77 1.39; C 4.18 0.73 2.87; C 8.06 4.66 1.28; C 8.06 4.65 2.78; C 5.35 7.77 1.36; C 5.36 7.77 2.85"}}, {"copies": 6, "per_nm²": 6.0, "each_further_copy_eV": {"rev-vdW-DF2": 0.98, "r²SCAN+rVV10": 1.08, "optB88-vdW": 1.0, "RPBE": 1.89, "range": "0.91 eV, 74% of their mean size (0.10 eV without RPBE)", "signs": "agree"}, "mean_of_all_copies_eV": {"rev-vdW-DF2": 0.92, "r²SCAN+rVV10": 1.01, "optB88-vdW": 0.95, "RPBE": 1.69}, "in_rev-vdW-DF2": {"copies_by_their_bonds": {"C to 3 Rh": 6}, "bonds_to_the_slab_Å": {"C–Rh": "1.97 to 2.01"}, "to_the_nearest_other_copy_Å": "3.22", "mean_bader_charge_e": -0.23, "work_function_eV": 3.76, "largest_move_of_a_slab_atom_Å": 0.18, "the_last_copy's_wavenumbers_cm-1": "153 177 204 389 420 426 945 953 1112 1312 1399 1401 2903 2962 2976", "structure_Å": "C 3.97 7.03 1.35; C 3.88 7.11 2.84; C 6.77 5.43 1.39; C 6.86 5.35 2.88; C -2.69 9.28 1.35; C -2.72 9.16 2.83; C 6.69 0.75 1.39; C 6.57 0.72 2.88; C 9.47 2.38 1.35; C 9.59 2.42 2.84; C 2.68 3.17 1.39; C 2.71 3.28 2.88"}}, {"copies": 7, "per_nm²": 7.0, "each_further_copy_eV": {"rev-vdW-DF2": 1.21, "r²SCAN+rVV10": 1.3, "optB88-vdW": 1.24, "RPBE": 2.18, "range": "0.97 eV, 65% of their mean size (0.09 eV without RPBE)", "signs": "agree"}, "mean_of_all_copies_eV": {"rev-vdW-DF2": 0.96, "r²SCAN+rVV10": 1.05, "optB88-vdW": 0.99, "RPBE": 1.76}, "in_rev-vdW-DF2": {"copies_by_their_bonds": {"C to 3 Rh": 7}, "bonds_to_the_slab_Å": {"C–Rh": "1.96 to 2.02"}, "to_the_nearest_other_copy_Å": "2.96 to 3.21", "mean_bader_charge_e": -0.24, "work_function_eV": 3.63, "largest_move_of_a_slab_atom_Å": 0.26, "the_last_copy's_wavenumbers_cm-1": "159 177 214 374 399 482 947 952 1089 1314 1396 1399 2912 2969 2985", "structure_Å": "C 3.99 7.04 1.36; C 3.90 7.13 2.84; C 6.76 5.42 1.40; C 6.81 5.29 2.88; C -2.72 9.28 1.36; C -2.78 9.14 2.84; C 6.65 0.75 1.39; C 6.50 0.72 2.88; C 9.45 2.23 1.40; C 9.61 2.03 2.87; C 2.74 3.14 1.44; C 2.89 3.20 2.91; C 0.03 4.86 1.40; C 0.06 5.18 2.86"}}, {"copies": 8, "per_nm²": 7.9, "each_further_copy_eV": {"rev-vdW-DF2": 1.33, "r²SCAN+rVV10": 1.42, "optB88-vdW": 1.38, "RPBE": 2.45, "range": "1.12 eV, 68% of their mean size (0.09 eV without RPBE)", "signs": "agree"}, "mean_of_all_copies_eV": {"rev-vdW-DF2": 1.01, "r²SCAN+rVV10": 1.1, "optB88-vdW": 1.04, "RPBE": 1.84}, "in_rev-vdW-DF2": {"copies_by_their_bonds": {"C to 3 Rh": 8}, "bonds_to_the_slab_Å": {"C–Rh": "1.96 to 2.01"}, "to_the_nearest_other_copy_Å": "3.15", "mean_bader_charge_e": -0.24, "work_function_eV": 3.47, "largest_move_of_a_slab_atom_Å": 0.17, "the_last_copy's_wavenumbers_cm-1": "207 211 293 396 416 438 945 951 1124 1311 1401 1404 2919 2978 2986", "structure_Å": "C 4.07 2.32 1.40; C 4.16 2.27 2.88; C 4.01 5.47 1.43; C 3.92 5.52 2.92; C 8.05 3.13 1.43; C 7.96 3.18 2.92; C 1.31 0.80 1.43; C 1.23 0.85 2.92; C 0.02 4.65 1.40; C 0.12 4.60 2.88; C 6.76 6.99 1.40; C 6.86 6.93 2.88; C 8.11 -0.01 1.40; C 8.20 -0.07 2.88; C -0.03 7.80 1.43; C -0.12 7.85 2.92"}}, {"copies": 9, "per_nm²": 8.9, "each_further_copy_eV": {"rev-vdW-DF2": 2.83, "r²SCAN+rVV10": 2.89, "optB88-vdW": 2.87, "RPBE": 4.24, "range": "1.41 eV, 44% of their mean size (0.06 eV without RPBE)", "signs": "agree"}, "mean_of_all_copies_eV": {"rev-vdW-DF2": 1.21, "r²SCAN+rVV10": 1.3, "optB88-vdW": 1.24, "RPBE": 2.11}, "in_rev-vdW-DF2": {"copies_by_their_bonds": {"C to 3 Rh": 9}, "bonds_to_the_slab_Å": {"C–Rh": "1.94 to 2.04"}, "to_the_nearest_other_copy_Å": "2.85 to 2.91", "mean_bader_charge_e": -0.24, "work_function_eV": 3.32, "largest_move_of_a_slab_atom_Å": 0.29, "the_last_copy's_wavenumbers_cm-1": "223 228 283 379 409 487 942 950 1113 1310 1402 1413 2939 2994 3011", "structure_Å": "C 2.68 3.09 1.51; C 2.66 3.05 3.00; C 6.66 2.52 1.40; C 6.57 2.84 2.85; C 1.21 6.86 1.39; C 0.92 6.61 2.83; C -3.87 6.86 1.35; C -3.51 6.65 2.79; C 2.66 9.35 1.47; C 2.61 9.35 2.96; C 0.12 0.07 1.45; C 0.27 0.12 2.93; C -0.20 3.18 1.42; C -0.56 3.35 2.86; C 4.08 5.60 1.48; C 4.13 5.79 2.95; C -1.26 9.94 1.43; C -1.18 9.67 2.89"}}, {"copies": 10, "per_nm²": 9.9, "each_further_copy_eV": {"rev-vdW-DF2": 3.18, "r²SCAN+rVV10": 3.29, "optB88-vdW": 3.27, "RPBE": 4.55, "range": "1.37 eV, 38% of their mean size (0.11 eV without RPBE)", "signs": "agree"}, "mean_of_all_copies_eV": {"rev-vdW-DF2": 1.41, "r²SCAN+rVV10": 1.5, "optB88-vdW": 1.45, "RPBE": 2.35}, "in_rev-vdW-DF2": {"copies_by_their_bonds": {"C to 3 Rh": 10}, "bonds_to_the_slab_Å": {"C–Rh": "1.94 to 2.07"}, "to_the_nearest_other_copy_Å": "2.79 to 3.01", "mean_bader_charge_e": -0.25, "work_function_eV": 3.18, "largest_move_of_a_slab_atom_Å": 0.37, "the_last_copy's_wavenumbers_cm-1": "299 352 372 449 469 526 946 959 1118 1316 1424 1467 2982 3055 3084", "structure_Å": "C 6.69 5.66 1.48; C 6.62 5.90 2.94; C -2.79 9.32 1.43; C -2.82 9.30 2.93; C 5.62 0.05 1.41; C 5.95 0.05 2.86; C 8.19 3.14 1.50; C 8.23 3.17 2.99; C 1.27 2.43 1.42; C 1.18 2.54 2.90; C 3.99 7.01 1.40; C 3.92 7.01 2.87; C 9.53 0.68 1.46; C 9.62 0.58 2.94; C 5.16 3.07 1.45; C 4.84 3.06 2.90; C 1.39 5.45 1.42; C 1.46 5.45 2.90; C -1.32 6.80 1.44; C -1.24 6.58 2.90"}}, {"copies": 11, "per_nm²": 10.9, "each_further_copy_eV": {"rev-vdW-DF2": 4.72, "r²SCAN+rVV10": 4.8, "optB88-vdW": 4.9, "RPBE": 6.26, "range": "1.54 eV, 30% of their mean size (0.18 eV without RPBE)", "signs": "agree"}, "mean_of_all_copies_eV": {"rev-vdW-DF2": 1.71, "r²SCAN+rVV10": 1.8, "optB88-vdW": 1.76, "RPBE": 2.71}, "in_rev-vdW-DF2": {"copies_by_their_bonds": {"C to 3 Rh": 11}, "bonds_to_the_slab_Å": {"C–Rh": "1.94 to 2.06"}, "to_the_nearest_other_copy_Å": "2.72 to 2.86", "mean_bader_charge_e": -0.24, "work_function_eV": 3.01, "largest_move_of_a_slab_atom_Å": 0.34, "the_last_copy's_wavenumbers_cm-1": "367 384 417 437 498 564 924 946 1116 1322 1435 1460 3032 3089 3185", "structure_Å": "C 4.05 5.33 1.44; C 4.15 5.20 2.91; C -2.74 9.17 1.41; C -2.89 8.97 2.88; C 4.17 2.37 1.42; C 4.33 2.32 2.89; C 8.24 3.17 1.50; C 8.43 3.28 2.97; C 0.00 4.78 1.40; C 0.06 4.97 2.87; C 10.60 -0.01 1.40; C 10.34 0.00 2.86; C -0.16 7.72 1.43; C -0.36 7.78 2.89; C 6.85 5.61 1.46; C 6.99 5.85 2.92; C 1.31 2.39 1.40; C 1.35 2.49 2.88; C 2.72 7.71 1.46; C 2.66 7.54 2.93; C 6.74 0.86 1.47; C 6.86 0.96 2.95"}}, {"copies": 12, "per_nm²": 11.9, "each_further_copy_eV": {"rev-vdW-DF2": 5.09, "r²SCAN+rVV10": 5.2, "optB88-vdW": 5.28, "RPBE": 6.7, "range": "1.61 eV, 29% of their mean size (0.19 eV without RPBE)", "signs": "agree"}, "mean_of_all_copies_eV": {"rev-vdW-DF2": 1.99, "r²SCAN+rVV10": 2.08, "optB88-vdW": 2.05, "RPBE": 3.04}, "in_rev-vdW-DF2": {"copies_by_their_bonds": {"C to 3 Rh": 12}, "bonds_to_the_slab_Å": {"C–Rh": "1.96 to 2.04"}, "to_the_nearest_other_copy_Å": "2.64 to 2.83", "mean_bader_charge_e": -0.25, "work_function_eV": 2.92, "largest_move_of_a_slab_atom_Å": 0.29, "the_last_copy's_wavenumbers_cm-1": "354 385 421 471 526 553 947 956 1117 1319 1454 1458 3038 3105 3144", "structure_Å": "C 2.82 4.82 1.37; C 2.82 5.17 2.81; C 5.42 7.73 1.51; C 5.23 7.54 2.98; C 9.54 0.84 1.48; C 9.80 0.90 2.93; C -1.28 6.97 1.46; C -1.02 7.04 2.93; C -0.06 4.63 1.41; C -0.25 4.43 2.86; C 8.12 3.06 1.51; C 7.93 2.87 2.98; C 6.84 5.50 1.48; C 7.10 5.57 2.93; C 5.23 3.11 1.41; C 4.92 3.27 2.85; C -2.75 9.30 1.41; C -2.95 9.10 2.86; C 1.41 2.30 1.46; C 1.67 2.37 2.93; C 2.53 7.77 1.41; C 2.23 7.94 2.85; C 5.51 0.16 1.37; C 5.52 0.50 2.81"}}], "denser_layers": "The search stopped once further copies bound over 3.5 eV more weakly than a lone one on PET-MAD. Beyond 10 in the cell further copies bind over 3.5 eV more weakly than a lone one in rev-vdW-DF2, so those rows are forced packings. A real layer may saturate well before that.", "whether_the_methods_agree_on_further_copies": {"margin_eV": 0.05, "on_each_member's_sign": {"agree": 10, "disagree": 0}, "on_each_pair's_order": {"agree": 43, "disagree": 0, "too_close_to_tell": 2}}, "run_times": ["a search for a fragment's layers with the learned potential PET-MAD (124 atoms): 2,012 s on 16 vCPUs (AMD EPYC).", "anneals by molecular dynamics, and relaxations with a learned potential, and not DFT, 10 runs (69 to 124 atoms): 89 to 124 s each on one shared H100.", "relaxations with a learned potential, and not DFT, 10 runs (69 to 124 atoms): 1 to 2 s each on one shared H100.", "rev-vdW-DF2 relaxation of a slab in our DFT code, 39 runs (64 to 124 atoms): 26 to 80 s each on 16 vCPUs (AMD EPYC).", "rev-vdW-DF2 single point on a slab in our DFT code, with a search for lower electronic states, 12 runs (64 to 124 atoms): 21 to 338 s each on 16 vCPUs (AMD EPYC).", "r²SCAN+rVV10 single point on a slab in our DFT code, with a search for lower electronic states, 11 runs (64 to 124 atoms): 99 to 199 s each on 16 vCPUs (AMD EPYC).", "optB88-vdW single point on a slab in our DFT code, with a search for lower electronic states, 11 runs (64 to 124 atoms): 40 to 119 s each on 16 vCPUs (AMD EPYC, Intel Xeon).", "RPBE single point on a slab in our DFT code, with a search for lower electronic states, 11 runs (64 to 124 atoms): 26 to 45 s each on 16 vCPUs (AMD EPYC).", "rev-vdW-DF2 force constants of an adsorbate by finite differences in our DFT code, 10 runs (69 to 124 atoms): 307 to 475 s each on 16 vCPUs (AMD EPYC)."]}